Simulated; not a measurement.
{"formula": "NaMnVO4", "space_group": "Cmcm", "property": "band gap", "method": {"name": "HSE06, without phonons or spin–orbit coupling", "program": "dft", "known_error": "In our tests on 44 magnetic insulators of 3d metals, HSE06 missed the measured gap, mostly an edge of absorption, by 0.7 eV on average, and was usually too wide."}, "notes": ["Whether the gap is direct is judged in the zone of the magnetic cell, which is twice as large as the crystal's primitive cell and folds its bands.", "Excitations within a partly filled d shell can absorb light far below this gap.", "The remaining notes are on the crystal's structure and ground state.", "r²SCAN+U can choose the wrong magnetic order, or give one to a crystal that really has none."], "structure": {"cell": {"a": 5.702, "b": 8.891, "c": 6.876}, "sites": [["Na", "4c", 0, 0.3164, 0.25], ["Mn", "4a", 0, 0, 0], ["V", "4c", 0, 0.6544, 0.25], ["O", "8f", 0, 0.2311, 0.5545], ["O", "8g", 0.2512, 0.0398, 0.25]], "relaxed_in": "r²SCAN+U (U = 1.7 eV on Mn and 1 eV on V)", "starting_structure": "a calculated one from the Open Quantum Materials Database"}, "values": {"band_gap_eV": 3.78, "gap_type": "indirect", "least_direct_gap_eV": 3.82, "sizes_of_the_largest_moments_within_atomic_spheres_μB": {"Mn": 4.17}}, "ground_state": {"method": "r²SCAN+U", "program": "dft", "energy_above_hull_meV_per_atom": 0, "band_gap_eV": 2.73, "magnetic_order": "antiferromagnetic"}, "run_times": {"this_property": ["HSE06 single point with band energies (28 atoms, 24 k-points, bands at 7 k-points, spin-polarised): 1.7 min on 16 vCPUs (Intel Xeon)."]}}